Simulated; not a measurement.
{"formula": "AgCuGeSe3", "space_group": "Cc", "property": "point defect", "of": {"defect": "Ag on Cu's site"}, "method": {"name": "HSE06 supercell at one k-point, with the atoms held where r²SCAN left them after a search in PBEsol, and corrected for its size", "program": "VASP 6.6.1, with our DFT code for the band gap and the permittivities, and pydefect 0.10.1 for the correction", "known_error": "This sort of defect wasn't checked systematically, but donors' levels deeper than 0.1 eV were 0.3 eV from measured ones on average, and anion vacancies' 0.5 eV; those tests had no host whose gap r²SCAN closes."}, "notes": ["Charges from +2 to −2 were calculated, in a supercell of 48 atoms whose images lie 10.8 Å apart. There, at one mean-value k-point, away from Γ, VASP relaxed 15 defect structures with PBEsol, and then, with r²SCAN, the best at each charge that the defect held. A relaxation stops, often at its first step in the second functional, once it is predicted to gain under 4 meV more in the first or 8 meV in the second, and that gain is counted. One that runs out of steps may have up to 50 meV left. The size correction (after Kumagai and Oba) uses a static permittivity of 12.9 to 15.9 by axis, from our DFT code's perturbation theory with r²SCAN. That functional gives this crystal a direct gap of only 0.15 eV, so the permittivity is a rough one, from a coarse k-mesh that avoids the points of high symmetry.", "VASP then ran HSE06 on one of the defect's structures and on the perfect cell, with the atoms held. Those are the states that were stable in r²SCAN or might become so, with any other spin that lay lowest in PBEsol but that neither of the two could hold, and the hybrid hasn't tested any other charge. The valence-band top is the perfect cell's highest level, moved by r²SCAN's step from its k-point to the true top, and the gap of 0.5 eV is HSE06's by our DFT code.", "Where Ag has a partly filled d or f shell, its levels are less sure, since its structures and spins come from semilocal functionals, and a hybrid too can misplace such a shell.", "An electron that might trap itself beside it wasn't sought. Only the nearest neighbours are listed, so longer bonds may be left out.", "The remaining notes are on the crystal's structure and ground state.", "r²SCAN puts Cu's and Ag's filled d levels too high, so such a compound's gap is typically 0.6 to 1.1 eV too narrow, and can close."], "values": {"host_band_gap_eV": 0.45, "stable_charges": [0], "transition_levels": []}, "structure": {"cell": {"a": 7.029, "b": 12.172, "c": 7.079, "beta": 111.36}, "sites": [["Ag", "4a", 0, 0.2505, 0], ["Cu", "4a", -0.0023, 0.0849, 0.4864], ["Ge", "4a", 0.0222, 0.417, 0.5151], ["Se", "4a", 0.3703, 0.0724, 0.6349], ["Se", "4a", 0.3823, 0.4305, 0.6252], ["Se", "4a", 0.4028, 0.2474, 0.103]], "relaxed_in": "r²SCAN", "starting_structure": "a calculated one from the Materials Project"}, "ground_state": {"method": "r²SCAN", "program": "our DFT code", "energy_above_hull_meV_per_atom": 20, "magnetic_order": "none"}, "notes_on_the_results": {"notes": ["The defect is neutral at every Fermi level, with no level found in the gap. No positive state was found to be stable in the gap. No negative state was found to be stable in the gap.", "Counting from the valence-band top, the study from r²SCAN's energies, in the same gap, has no level in the gap.", "At a charge of 0, it has 4 Se at 2.57 to 2.67 Å, where Cu had 4 Se at 2.39 to 2.45 Å."]}, "run_times": {"this_property": ["Our DFT code, r²SCAN single point (12 atoms, 32 k-points): 19 s on 4 vCPUs (AMD EPYC).", "Our DFT code, HSE06 single point with band energies, 2 runs (12 atoms, 63 k-points): 5.2 min (bands at 4 k-points) and 10 min (bands at 5 k-points) on 16 vCPUs.", "Our DFT code, HSE06 single point (12 atoms, 63 k-points): 2.1 min on 16 vCPUs (AMD EPYC).", "Our DFT code, r²SCAN single point with band energies (12 atoms, 4×4×4 k-mesh, bands at 4 k-points): 10 s on 16 vCPUs (Intel Xeon).", "Our DFT code, r²SCAN DFPT permittivity and Born charges with their ground state (12 atoms, 3×3×3 k-mesh): 13 min on 4 vCPUs (AMD EPYC).", "Our DFT code, r²SCAN DFPT Γ-point phonons with their ground state (12 atoms, 3×3×3 k-mesh): 2.2 min on 4 vCPUs (AMD EPYC 9R45).", "pydefect, finite-size charge corrections, 12 runs: 2 s each on 4 vCPUs (AMD EPYC), summing to 24 s.", "Its runs, timed or not, include those on the perfect crystal, and the semilocal search for the defect's structures."]}}